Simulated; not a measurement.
{"formula": "Ag2Au6Ge", "space_group": "Cmmm", "property": "Bader charges", "method": {"name": "r²SCAN, with Bader's analysis of the density", "program": "our DFT code", "known_error": "In our tests on over 100 crystals, our DFT code's and VASP's mean charges of an element differed by 0.01 e in the median, and by about 0.3 e at most, in perchlorates, where our DFT code's match a calculation with all the electrons."}, "notes": ["Sites are numbered by element in the order of the structure's list, and are given only where an element's atoms differ by 0.05 e or more.", "A Bader charge is not an oxidation state: in a salt it's usually smaller, and in an alloy it also counts how the atoms share the space.", "Our own script averages the atoms' charges, and gives any maximum of the density on a bond between two like atoms of a non-metal or metalloid to those atoms.", "Electrons between the atoms, as in an electride, count as an atom's unless the density has a maximum there.", "The values leave out spin–orbit coupling."], "structure": {"cell": {"a": 8.004, "b": 14.16, "c": 2.842}, "sites": [["Ag", "4i", 0, 0.1843, 0], ["Au", "4g", 0.1713, 0, 0], ["Au", "8q", 0.1799, 0.3393, 0.5], ["Ge", "2c", 0.5, 0, 0.5]], "relaxed_in": "r²SCAN", "starting_structure": "a calculated one from the Alexandria database"}, "values": {"mean_charges_e": {"Ag": 0.27, "Au": -0.16, "Ge": 0.39}, "charges_of_unlike_sites_e": {"Au1": -0.12, "Au2": -0.17}, "mean_basin_volumes_Å3": {"Ag": 16.1, "Au": 18.9, "Ge": 15.5}}, "ground_state": {"method": "r²SCAN", "program": "our DFT code", "energy_above_hull_meV_per_atom": 87, "magnetic_order": "none"}, "notes_on_the_results": {"notes": ["The remaining notes are on the crystal's structure and ground state.", "The crystal's relaxation began in space group C2/m with 9 atoms in the primitive cell, and ended within 0.03 Å of the higher symmetry of space group Cmmm."]}, "run_times": {"this_property": ["Our DFT code, r²SCAN single point with Bader charges (9 atoms, 560 k-points): 35 s on 16 vCPUs (Intel Xeon)."]}}